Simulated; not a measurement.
{"material": "Fm-3m TaN(100) on I4/mcm CuAl₂(211)", "family": "joints between two conductors", "design": {"substrate": "CuAl2", "film": "TaN Fm-3m", "fit": 1}, "method": "One abrupt interface between two stoichiometric slabs in vacuum, at 0 K, with the film strained to the substrate. Indices are on the axes of each space group's standard setting. Each crystal was relaxed beforehand in r²SCAN+rVV10 in VASP. The learned potential PET-MAD ranked its faces and endings, and with D3 chose the arrangement, and but for magnetic metals and some other magnets set the film's thinning and inner displacements and each slab's far face, which DFT holds as they are. r²SCAN+rVV10 in our DFT code (PAW, 480 eV, dipole correction) relaxed up to 6 Å on each side of the interface, and the same atoms of each slab alone, for up to three pairs of endings. The values are those of the pair with the highest work of separation less the cost of its two cuts, which is the potential's less what the bare slabs gain in DFT.", "check_against_measurements": {"summary": "The works were compared with published values for 30 pairs. The 6 pairs of solid elements, whose values rest on estimated surface energies, were 0.27 J/m² off (root mean square), but the 24 of a metal on a carbide, nitride or boride, mostly measured as liquid drops and then raised by 28% (the median by which the solid metals' calculated surface energies exceed their liquids' measured surface tensions), were 1.3 J/m² too high on average, and their differences hardly beat predicting none (1.15 against 1.26 J/m²). The work functions of 41 faces, nearly all of elements, were 0.31 eV off, and 0.11 eV too low on average. Works between other compounds, and the distance, are unchecked. About a fifth of the library was added after this comparison: most of its magnets, ordered alloys and semimetals, every crystal of over 24 atoms, and those with Pr, Nd or a noble gas.", "properties": {"work of separation": {"bar": "missed, with an error in a change of 1.18 J/m², against a bar of 0.45 and 1.44 for predicting no change", "least_change_taken_as_resolved": "1.45 J/m²"}, "contact potential": {"bar": "missed, with an error in a change of 0.41 eV, against a bar of 0.30 and 0.82 for predicting no change", "least_change_taken_as_resolved": "0.45 eV"}}}, "warnings": ["Nothing tests how far the two crystals would react in time, or whether this interface could be grown. Other faces, endings or oxygen contents can give very different values."], "substrate": {"formula": "CuAl2", "space_group": "I4/mcm", "lattice_lengths_A": [5.99, 5.99, 4.791], "face": "(211)", "cells_in_the_ending": 1, "outer_planes_before_relaxing": "CuAl, Al₂ at 0.6 Å, CuAl at 1.1 Å, CuAl at 2.4 Å", "on_the_relaxed_bare_face": "each element's outermost atom lies at a depth of 0.0 Å for Cu and 0.4 Å for Al", "bare_work_function_eV": 4.24}, "film": {"formula": "TaN", "space_group": "Fm-3m", "lattice_lengths_A": [4.389, 4.389, 4.389], "face": "(100)", "cells_in_the_ending": 1, "outer_planes_before_relaxing": "TaN, TaN at 2.2 Å", "on_the_relaxed_bare_face": "each element's outermost atom lies at a depth of 0.0 Å for N and 0.4 Å for Ta", "note": "The lattice lengths are the unstrained crystal's, and the bare levels the strained film's.", "bare_work_function_eV": 3.08}, "fit": "8 cells of TaN(100) on 2 of CuAl₂(211), with [010] along [11-3], in 73.5 Å² and 156 atoms; the film is strained by +0.4% and −5.0% in the plane and +1.4% along its normal", "values": {"work_of_separation_J_per_m2": 2.2, "shortest_distance_across_A": 2.56, "contact_potential_eV": -1.17}, "standard_errors": {}, "definitions": {"work_of_separation_J_per_m2": "The energy to part the interface into two relaxed slabs, with the film still strained.", "shortest_distance_across_A": "The shortest distance between an atom of the substrate and one of the film.", "contact_potential_eV": "The film's work function less the substrate's, on the bare faces that join."}, "search": ["the learned potential PET-MAD, with D3's dispersion, relaxed 32 placings, and has a work of separation of 1.89 J/m² for this one", "CuAl₂ ends, before relaxing and in one cell of its face, in CuAl, Al₂ at 0.6 Å, CuAl at 1.1 Å, CuAl at 2.4 Å", "TaN ends, before relaxing and in one cell of its face, in TaN, TaN at 2.2 Å"], "other_endings": [], "bonding": "shortest distance across 2.56 Å (N–Cu, the film's atom first); contacts within 1.17 times their covalent radii and 0.7 Å of both atoms' shortest: Ta–Cu 10.9 per nm² at 2.60–3.23 Å, Ta–Al 19.0 per nm² at 2.68–3.34 Å", "structure": {"cell_A": [[3.538, 7.555, 0.0], [-9.732, 0.0, 0.0], [0.0, 0.0, 38.4]], "symbols": "Cu Al Al Al Al Cu Cu Al Al Al Al Cu Cu Al Al Al Al Cu Cu Al Al Al Al Cu Cu Al Al Al Al Cu Cu Al Al Al Al Cu Cu Al Al Al Al Cu Cu Al Al Al Al Cu Cu Al Al Al Al Cu Cu Al Al Al Al Cu Ta N Ta N Ta N Ta N Ta N Ta N Ta N Ta N Ta N Ta N Ta N Ta N Ta N Ta N Ta N Ta N Ta N Ta N Ta N Ta N Ta N Ta N Ta N Ta N Ta N Ta N Ta N Ta N Ta N Ta N Ta N Ta N Ta N Ta N Ta N Ta N Ta N Ta N Ta N Ta N Ta N Ta N Ta N Ta N Ta N Ta N Ta N Ta N", "substrate_atoms": 60, "positions_from_the_learned_potential_A": [[-2.94, 7.14, 7.13], [-4.05, 3.02, 7.51], [-1.9, 5.01, 7.69], [-8.95, 0.11, 7.59], [-1.64, 1.86, 7.91], [-4.33, 5.42, 8.14], [-0.67, 3.69, 9.41], [-3.15, 7.13, 9.63], [-4.32, 1.49, 9.93], [-3.12, 4.08, 10.05], [-5.64, 6.04, 10.3], [-1.88, 1.94, 10.53], [-3.08, 0.22, 11.72], [-0.66, 3.68, 11.93], [-3.17, 5.61, 12.23], [-0.66, 0.65, 12.33], [-3.17, 2.58, 12.66], [-5.61, 6.04, 12.82], [-1.94, 4.31, 14.08], [-3.08, 0.24, 14.3], [-0.75, 2.14, 14.64], [-4.39, 4.7, 14.57], [-2.05, 6.67, 15.0], [-3.17, 2.58, 15.23], [-4.38, 0.84, 16.37], [-2.09, 4.38, 16.73], [-4.5, 6.19, 16.75], [-1.93, 1.32, 17.14], [-4.4, 3.03, 17.46], [-2.11, 6.73, 17.51], [1.92, 7.14, 7.13], [0.81, 3.02, 7.51], [-6.76, 5.01, 7.69], [-4.08, 0.11, 7.59], [-6.51, 1.86, 7.91], [0.54, 5.42, 8.14], [-5.54, 3.69, 9.41], [1.71, 7.13, 9.63], [0.54, 1.49, 9.93], [1.74, 4.08, 10.05], [-0.77, 6.04, 10.3], [-6.74, 1.94, 10.53], [-7.95, 0.22, 11.72], [-5.52, 3.68, 11.93], [1.69, 5.61, 12.23], [-5.53, 0.65, 12.33], [-8.05, 2.57, 12.61], [-0.75, 6.04, 12.89], [-6.82, 4.31, 13.96], [-7.91, 0.24, 14.23], [-5.59, 2.15, 14.55], [0.5, 4.82, 14.74], [2.87, 6.73, 14.85], [-8.04, 2.58, 15.11], [-9.18, 0.86, 16.4], [-6.8, 4.36, 16.38], [0.32, 6.25, 17.12], [-6.74, 1.5, 17.01], [0.45, 3.27, 17.13], [2.76, 6.62, 17.3], [-5.67, 5.97, 30.88], [-3.68, 5.03, 31.27], [-3.65, 5.01, 28.95], [-5.64, 5.96, 28.67], [-5.68, 5.98, 26.42], [-3.7, 5.04, 26.69], [-3.57, 4.97, 24.42], [-5.55, 5.91, 24.19], [-5.59, 5.93, 21.92], [-3.6, 4.99, 22.21], [-3.64, 5.05, 19.13], [-5.59, 5.91, 19.88], [-0.58, 1.25, 30.88], [-8.33, 0.3, 31.27], [-8.29, 0.29, 28.95], [-0.55, 1.23, 28.67], [-0.6, 1.26, 26.42], [-8.34, 0.32, 26.69], [-8.41, 0.34, 24.42], [-0.67, 1.29, 24.16], [-0.67, 1.3, 21.92], [-8.39, 0.34, 22.21], [-8.32, 0.26, 19.01], [-0.4, 1.15, 19.82], [-7.44, 2.19, 30.88], [-5.45, 1.25, 31.27], [-5.42, 1.23, 28.95], [-7.41, 2.18, 28.67], [-7.45, 2.2, 26.42], [-5.47, 1.26, 26.69], [-5.33, 1.2, 24.43], [-7.32, 2.14, 24.17], [-7.32, 2.15, 21.93], [-5.33, 1.2, 22.15], [-5.6, 1.31, 19.82], [-7.53, 2.24, 19.81], [1.19, 5.02, 30.88], [-6.56, 4.08, 31.27], [-6.52, 4.07, 28.95], [1.22, 5.01, 28.67], [1.17, 5.04, 26.42], [-6.58, 4.1, 26.69], [-6.62, 4.11, 24.41], [1.1, 5.07, 24.16], [1.09, 5.06, 21.94], [-6.62, 4.12, 22.21], [-6.56, 4.1, 19.0], [1.35, 4.97, 19.84], [-3.46, 0.3, 30.88], [2.07, 6.91, 31.27], [2.1, 6.9, 28.95], [-3.43, 0.29, 28.67], [-3.47, 0.31, 26.42], [2.05, 6.93, 26.69], [2.19, 6.86, 24.43], [-3.33, 0.25, 24.15], [-3.34, 0.26, 21.92], [2.18, 6.86, 22.13], [1.96, 6.96, 19.77], [-3.58, 0.37, 19.79], [-1.69, 4.08, 30.88], [0.3, 3.14, 31.27], [0.33, 3.12, 28.95], [-1.66, 4.07, 28.67], [-1.7, 4.09, 26.42], [0.28, 3.15, 26.69], [0.41, 3.09, 24.43], [-1.58, 4.03, 24.15], [-1.6, 4.04, 21.93], [0.4, 3.09, 22.19], [0.28, 3.15, 19.89], [-1.77, 4.13, 19.76], [-2.8, 6.91, 30.88], [-0.81, 5.97, 31.27], [-0.77, 5.96, 28.95], [-2.76, 6.9, 28.67], [-2.81, 6.92, 26.42], [-0.82, 5.98, 26.69], [-0.89, 6.01, 24.43], [-2.89, 6.96, 24.19], [-2.87, 6.95, 21.97], [-0.89, 6.01, 22.17], [-0.76, 5.96, 19.87], [-2.96, 6.89, 19.91], [-4.56, 3.14, 30.88], [-2.58, 2.19, 31.27], [-2.54, 2.18, 28.95], [-4.53, 3.12, 28.67], [-4.58, 3.15, 26.42], [-2.59, 2.21, 26.69], [-2.66, 2.23, 24.43], [-4.65, 3.18, 24.13], [-4.64, 3.16, 21.86], [-2.66, 2.24, 22.18], [-2.51, 2.18, 19.82], [-4.59, 3.24, 19.7]], "relaxed_positions_A": [[-2.94, 7.14, 7.13], [-4.05, 3.02, 7.51], [-1.9, 5.01, 7.69], [-8.95, 0.11, 7.59], [-1.64, 1.86, 7.91], [-4.33, 5.42, 8.14], [-0.67, 3.69, 9.41], [-3.15, 7.13, 9.63], [-4.32, 1.49, 9.93], [-3.12, 4.08, 10.05], [-5.64, 6.04, 10.3], [-1.88, 1.94, 10.53], [-3.08, 0.22, 11.72], [-0.66, 3.68, 11.93], [-3.17, 5.61, 12.23], [-0.66, 0.65, 12.33], [-3.15, 2.59, 12.71], [-5.6, 6.05, 12.87], [-1.88, 4.34, 14.12], [-3.04, 0.27, 14.3], [-0.68, 2.15, 14.7], [-4.34, 4.75, 14.66], [-2.0, 6.72, 15.06], [-3.1, 2.61, 15.26], [-4.29, 0.88, 16.44], [-1.99, 4.44, 16.8], [-4.46, 6.17, 16.89], [-1.87, 1.41, 17.26], [-4.32, 3.17, 17.41], [-2.06, 6.78, 17.63], [1.92, 7.14, 7.13], [0.81, 3.02, 7.51], [-6.76, 5.01, 7.69], [-4.08, 0.11, 7.59], [-6.51, 1.86, 7.91], [0.54, 5.42, 8.14], [-5.54, 3.69, 9.41], [1.71, 7.13, 9.63], [0.54, 1.49, 9.93], [1.74, 4.08, 10.05], [-0.77, 6.04, 10.3], [-6.74, 1.94, 10.53], [-7.95, 0.22, 11.72], [-5.52, 3.68, 11.93], [1.69, 5.61, 12.23], [-5.53, 0.65, 12.33], [-8.04, 2.58, 12.65], [-0.74, 6.05, 12.91], [-6.8, 4.33, 14.01], [-7.89, 0.25, 14.27], [-5.53, 2.15, 14.6], [0.53, 4.85, 14.79], [2.88, 6.75, 14.96], [-7.98, 2.6, 15.19], [-9.09, 0.87, 16.52], [-6.78, 4.42, 16.46], [0.4, 6.31, 17.23], [-6.64, 1.54, 17.11], [0.48, 3.29, 17.24], [2.85, 6.66, 17.45], [-5.55, 6.03, 31.02], [-3.56, 5.09, 31.4], [-3.52, 5.07, 29.08], [-5.52, 6.02, 28.81], [-5.56, 6.04, 26.55], [-3.58, 5.1, 26.82], [-3.43, 5.04, 24.57], [-5.42, 5.97, 24.36], [-5.54, 6.03, 22.15], [-3.53, 5.08, 22.32], [-3.56, 5.1, 19.28], [-5.48, 5.98, 20.06], [-0.46, 1.31, 31.02], [-8.2, 0.36, 31.4], [-8.17, 0.35, 29.08], [-0.43, 1.3, 28.81], [-0.47, 1.32, 26.55], [-8.22, 0.38, 26.82], [-8.34, 0.43, 24.55], [-0.58, 1.38, 24.29], [-0.58, 1.41, 22.02], [-8.28, 0.41, 22.29], [-8.25, 0.3, 19.12], [-0.29, 1.21, 19.94], [-7.32, 2.25, 31.02], [-5.33, 1.31, 31.4], [-5.29, 1.29, 29.08], [-7.29, 2.24, 28.81], [-7.33, 2.26, 26.55], [-5.35, 1.32, 26.82], [-5.2, 1.27, 24.59], [-7.21, 2.2, 24.32], [-7.21, 2.21, 22.06], [-5.2, 1.26, 22.29], [-5.52, 1.39, 19.98], [-7.4, 2.31, 19.93], [1.31, 5.08, 31.02], [-6.43, 4.14, 31.4], [-6.4, 4.13, 29.08], [1.34, 5.07, 28.81], [1.3, 5.1, 26.55], [-6.45, 4.16, 26.82], [-6.57, 4.19, 24.55], [1.2, 5.16, 24.29], [1.17, 5.12, 22.04], [-6.5, 4.18, 22.3], [-6.42, 4.21, 19.11], [1.48, 5.03, 19.95], [-3.34, 0.36, 31.02], [2.19, 6.98, 31.4], [2.23, 6.96, 29.08], [-3.3, 0.35, 28.81], [-3.35, 0.37, 26.55], [2.17, 6.99, 26.82], [2.32, 6.93, 24.58], [-3.23, 0.31, 24.3], [-3.18, 0.31, 22.04], [2.3, 6.93, 22.28], [2.08, 7.03, 19.9], [-3.49, 0.45, 19.95], [-1.57, 4.14, 31.02], [0.42, 3.2, 31.4], [0.46, 3.18, 29.08], [-1.54, 4.13, 28.81], [-1.58, 4.15, 26.55], [0.4, 3.21, 26.82], [0.53, 3.16, 24.58], [-1.46, 4.09, 24.29], [-1.46, 4.1, 22.05], [0.52, 3.15, 22.35], [0.46, 3.21, 19.96], [-1.7, 4.21, 19.92], [-2.67, 6.97, 31.02], [-0.68, 6.03, 31.4], [-0.65, 6.02, 29.08], [-2.64, 6.96, 28.81], [-2.68, 6.98, 26.55], [-0.7, 6.04, 26.82], [-0.81, 6.1, 24.57], [-2.8, 7.05, 24.34], [-2.75, 7.05, 22.11], [-0.8, 6.1, 22.27], [-0.66, 6.03, 19.98], [-2.86, 6.95, 20.05], [-4.44, 3.2, 31.02], [-2.45, 2.25, 31.4], [-2.42, 2.24, 29.08], [-4.41, 3.18, 28.81], [-4.45, 3.21, 26.55], [-2.47, 2.27, 26.82], [-2.59, 2.31, 24.57], [-4.56, 3.27, 24.32], [-4.53, 3.22, 22.07], [-2.57, 2.31, 22.3], [-2.41, 2.25, 19.93], [-4.5, 3.34, 19.99]], "largest_force_eV_per_A": 0.052}, "run_times": ["structure search with the learned potential PET-MAD and D3 (156 atoms): 224 s on 16 vCPUs (Intel Xeon).", "r²SCAN+rVV10 relaxation of a slab in our DFT code, 3 runs (60 to 156 atoms): 81 to 629 s each on 16 vCPUs (Intel Xeon).", "r²SCAN+rVV10 single point of a slab in our DFT code, 3 runs (60 to 156 atoms): 90 to 310 s each on 16 vCPUs (Intel Xeon)."]}